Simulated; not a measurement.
{"material": "Ta₂B on GaN(10-10)", "family": "contacts to nitride semiconductors", "design": {"semiconductor": "GaN", "face": "(10-10)", "contact": "Ta2B"}, "name": "Ta₂B on GaN(10-10)", "semiconductor": "GaN", "semiconductor_face": "(10-10)", "contact": "Ta2B", "contact_structure": "relaxed from COD 1511330", "contact_space_group": "I4/mcm", "spin": "none, so any magnetic order is left out", "terminating_element": null, "segregated_element": null, "method": "Periodic cells of alternating semiconductor and contact, each with two interfaces and its own orientation of the contact, which takes the strain. The learned potential PET-MAD chose each cell's endings and arrangement. Our DFT code then relaxed all but the semiconductor's middle in r²SCAN (PAW, 480 eV). A barrier joins r²SCAN's Fermi level to the bulk's HSE06 band edges through the electrostatic potential in that middle, with spin–orbit coupling in the valence edge. It and the interface energy are means of the cell's two interfaces. The interface energy is against the bulk semiconductor and the strained contact, whose strain energy is the learned potential's, at the chemical potentials given, which are in the middle of any range that is left free, and against the pure element for any added atoms. That with no reservoir has each cell at the potentials that favour it least, of those that the two crystals allow. A relaxation has settled once its forces are under 0.12 eV/Å and the next step promises under 0.03 eV, or once they are under 0.35 eV/Å and two steps have gained under 0.03 eV.", "check_against_measurements": {"summary": "This method failed its comparison with measurements on such contacts. Against published electron barriers of 13 contacts on GaN and AlN, it was 1.16 eV off (root mean square), though studies of n-type and p-type layers differ by more than that among themselves. Within one study, the difference between two contacts was 1.00 eV off, which is worse than the 0.42 eV of predicting none. AlGaN₂, BN, most compounds and interface energies are unchecked. That comparison came before the search was made to favour stoichiometric faces, and a rerun of most of its cases was still worse than predicting none. The calculated gaps of GaN and AlN are 3.15 and 5.61 eV, against a measured 3.43 (Liu et al., MRS Proceedings) and 6.02 (Physical Review B 82, 075208, 2010). So these values are this method's, and aren't known to be a real contact's.", "properties": {}}, "notes": ["with one cell, the barrier is that of the arrangement found, and another search could give a different one", "every interface is clean and at 0 K; the search lets the outer 3 to 4 Å of each crystal mix, which for a reactive metal can take up most or all of the contact, as that may be only 11 Å thick", "the search is short and can miss the lowest arrangement, and the barriers have no image lowering or band bending", "the k-mesh is shifted to leave out the zone's centre, so states at a band's very edge aren't sampled; a negative barrier means that the Fermi level lies in the band, and its size is rough", "VASP supplied the band edges' small steps from the k-mesh to the true extrema, and the spin–orbit shift", "in choosing the cells, any more or less N than a stoichiometric face has was priced at whichever end of the semiconductor's range of chemical potentials favours it least"], "electron_barrier_eV": 0.37, "hole_barrier_eV": 2.78, "hse06_band_gap_eV": 3.15, "interface_energy_J_per_m2": 1.88, "interface_energy_with_no_reservoir_J_per_m2": 2.38, "values_are": "means over the cells", "cells_without_a_result": 0, "barrier_standard_error_eV": 0.27, "barrier_standard_error_is": "from the 0.27 eV by which such a contact's cells usually scatter", "chemical_potentials_against_the_elements_eV": {"Ga": -0.65, "N": -0.65, "Ta": -0.44, "B": -0.88}, "cells": [{"contact_face": "(001)", "contact_strains_percent": [5.9, -6.6], "area_angstrom2": 66.2, "formula": "B20Ga64N65Ta48", "electron_barrier_eV": 0.37, "hole_barrier_eV": 2.78, "interface_energy_J_per_m2": 1.88, "k_mesh": [4, 4, 1], "largest_force_eV_per_angstrom": 0.118, "relaxation_settled": true, "thickest_mixed_layer_angstrom": 0.0, "contact_atoms": 68, "contact_atoms_over_3.6_angstrom_from_the_semiconductors": 44, "structure_from_the_learned_potential": {"lattice_angstrom": [[3.188, 5.194, 0.0], [-9.565, 5.194, 0.0], [2.352, -1.303, 36.941]], "species": ["Ta", "Ta", "Ta", "Ta", "Ta", "Ta", "Ta", "Ta", "B", "B", "B", "B", "Ta", "Ta", "Ta", "Ta", "Ta", "Ta", "Ta", "Ta", "N", "N", "N", "N", "Ga", "Ga", "Ga", "Ga", "Ga", "Ga", "Ga", "Ga", "N", "N", "N", "N", "N", "N", "N", "N", "Ga", "Ga", "Ga", "Ga", "Ga", "Ga", "Ga", "Ga", "N", "N", "N", "N", "N", "N", "N", "N", "Ga", "Ga", "Ga", "Ga", "Ga", "N", "Ga", "N", "Ga", "N", "Ga", "N", "Ga", "N", "Ga", "N", "Ga", "N", "Ga", "N", "Ga", "N", "Ga", "N", "Ga", "N", "Ga", "N", "Ga", "N", "Ga", "N", "Ga", "N", "Ga", "N", "Ga", "N", "Ga", "N", "Ga", "N", "Ga", "N", "Ga", "N", "Ga", "N", "Ga", "N", "Ga", "N", "Ga", "N", "Ga", "N", "Ga", "N", "Ga", "N", "Ga", "N", "Ga", "N", "Ga", "N", "Ga", "N", "Ga", "Ga", "Ga", "Ga", "N", "N", "N", "N", "N", "N", "N", "N", "Ga", "Ga", "Ga", "Ga", "Ga", "Ga", "Ga", "Ga", "N", "N", "N", "N", "N", "Ta", "Ta", "Ta", "Ta", "Ta", "Ta", "Ta", "Ta", "B", "B", "B", "B", "Ta", "Ta", "Ta", "Ta", "Ta", "Ta", "Ta", "Ta", "B", "B", "B", "B", "Ta", "Ta", "Ta", "Ta", "Ta", "Ta", "Ta", "Ta", "B", "B", "B", "B", "Ta", "Ta", "Ta", "Ta", "Ta", "Ta", "Ta", "Ta", "B", "B", "B", "B"], "cartesian_positions_angstrom": [[2.621, 4.934, -16.188], [-4.751, 5.32, -16.171], [-2.186, 7.626, -16.15], [-4.97, 7.997, -16.119], [-7.502, 5.72, -16.131], [-2.709, 3.149, -16.116], [0.166, 2.744, -16.09], [-0.327, 5.402, -16.099], [-2.604, 5.354, -15.277], [-7.156, 7.974, -15.204], [-1.684, 1.334, -15.055], [-6.426, 4.085, -14.696], [1.31, 4.394, -13.748], [-4.336, 4.172, -13.726], [-5.3, 9.352, -13.7], [-3.287, 6.926, -13.646], [-6.346, 6.3, -13.598], [-1.482, 4.29, -13.589], [-0.037, 1.508, -13.49], [-0.065, 6.813, -13.469], [-8.002, 5.684, -12.236], [-4.746, 5.663, -12.235], [-1.585, 5.82, -12.191], [1.58, 5.851, -12.102], [-7.752, 7.861, -11.836], [-4.785, 7.697, -11.714], [-1.813, 7.804, -11.694], [-1.682, 2.608, -11.662], [-7.98, 5.184, -10.254], [-4.773, 5.176, -10.212], [1.602, 5.196, -10.211], [-1.589, 5.215, -10.203], [1.625, 3.236, -10.03], [-4.795, 8.422, -9.981], [-4.802, 3.24, -9.947], [-1.594, 3.272, -9.932], [-6.383, 5.813, -9.302], [0.013, 0.628, -9.281], [-3.192, 5.825, -9.274], [0.005, 5.824, -9.27], [0.032, 2.574, -9.139], [-6.381, 7.76, -9.106], [-3.199, 2.572, -9.094], [-3.211, 7.77, -9.082], [-6.38, 5.183, -7.385], [-6.373, 10.378, -7.385], [0.003, 5.178, -7.376], [-3.189, 5.18, -7.371], [0.01, 3.227, -7.335], [-6.38, 8.424, -7.316], [-3.192, 3.231, -7.306], [-3.195, 8.427, -7.298], [-4.787, 5.829, -6.472], [1.598, 5.828, -6.472], [-7.97, 5.829, -6.471], [-1.594, 5.827, -6.468], [-1.586, 2.59, -6.412], [-7.972, 7.784, -6.404], [-4.79, 7.784, -6.397], [-1.595, 7.783, -6.396], [-1.594, 5.193, -4.598], [-1.593, 3.238, -4.598], [1.595, 5.196, -4.6], [1.594, 3.24, -4.593], [-4.784, 5.196, -4.599], [-4.783, 3.241, -4.589], [-7.971, 5.196, -4.6], [-4.784, 8.435, -4.589], [-3.188, 2.599, -3.682], [0.0, 5.836, -3.682], [0.0, 2.599, -3.682], [0.0, 0.642, -3.682], [-3.188, 7.792, -3.682], [-3.188, 5.836, -3.682], [-6.377, 7.792, -3.682], [-6.377, 5.836, -3.682], [0.0, 5.196, -1.841], [0.0, 3.239, -1.841], [0.0, 0.002, -1.841], [-6.377, 8.433, -1.841], [-3.188, 5.196, -1.841], [-3.188, 3.239, -1.841], [-6.377, 5.196, -1.841], [-3.188, 8.433, -1.841], [-1.594, 2.599, -0.92], [1.594, 5.836, -0.92], [1.594, 2.599, -0.92], [-7.971, 5.836, -0.92], [-4.783, 2.599, -0.92], [-1.594, 5.836, -0.92], [-4.783, 7.792, -0.92], [-4.783, 5.836, -0.92], [1.594, 5.196, 0.92], [1.594, 3.239, 0.92], [-7.971, 5.196, 0.92], [-4.783, 8.433, 0.92], [-1.594, 5.196, 0.92], [-1.594, 3.239, 0.92], [-4.783, 5.196, 0.92], [-4.783, 3.239, 0.92], [0.0, 2.599, 1.841], [0.0, 0.642, 1.841], [-6.377, 7.792, 1.841], [-6.377, 5.836, 1.841], [-3.188, 2.599, 1.841], [0.0, 5.836, 1.841], [-3.188, 7.792, 1.841], [-3.188, 5.836, 1.841], [0.0, 0.002, 3.682], [-6.377, 8.433, 3.682], [-6.377, 5.196, 3.682], [-3.188, 8.433, 3.682], [0.0, 5.196, 3.682], [0.0, 3.239, 3.682], [-3.188, 5.196, 3.682], [-3.188, 3.239, 3.682], [1.596, 2.611, 4.623], [-7.971, 5.845, 4.576], [-4.786, 7.801, 4.62], [-4.786, 5.848, 4.567], [-1.591, 2.598, 4.613], [1.602, 5.837, 4.596], [-4.782, 2.604, 4.608], [-1.599, 5.846, 4.566], [-1.602, 5.19, 6.348], [-4.804, 5.191, 6.347], [-7.972, 5.185, 6.358], [1.628, 5.195, 6.404], [-1.584, 3.246, 6.515], [1.604, 3.246, 6.531], [-4.788, 3.245, 6.517], [-4.791, 8.428, 6.544], [-0.004, 5.896, 7.178], [-3.204, 5.85, 7.212], [-6.39, 5.849, 7.244], [0.041, 0.659, 7.287], [-3.18, 2.643, 7.454], [-3.181, 7.787, 7.458], [0.006, 2.622, 7.483], [-6.392, 7.805, 7.511], [-0.129, 5.235, 8.897], [-3.428, 5.219, 8.954], [-6.322, 5.107, 8.966], [-9.244, 5.267, 9.059], [-0.009, 3.329, 9.374], [-3.168, 3.264, 9.45], [-3.172, 8.264, 9.472], [-6.414, 8.337, 9.498], [1.665, 5.857, 9.734], [-1.655, 4.26, 10.737], [0.099, 6.909, 10.848], [1.586, 4.064, 10.85], [-4.776, 8.862, 10.865], [-4.886, 4.322, 10.908], [-6.971, 6.689, 10.976], [-2.781, 6.785, 10.983], [-0.303, 1.826, 11.013], [-4.877, 6.666, 11.962], [-0.109, 3.934, 12.351], [-8.813, 5.362, 12.442], [-4.236, 2.758, 12.552], [-1.96, 2.804, 13.35], [-1.146, 5.748, 13.379], [-5.947, 8.31, 13.396], [-6.612, 5.392, 13.395], [1.716, 5.336, 13.408], [-3.819, 5.034, 13.422], [-3.194, 7.916, 13.44], [0.991, 2.325, 13.48], [-4.143, 2.772, 14.377], [-8.855, 5.318, 14.359], [-0.111, 4.045, 14.872], [-4.905, 6.655, 14.955], [-2.69, 6.672, 15.883], [2.093, 4.076, 15.876], [-2.32, 4.016, 15.851], [-7.114, 6.61, 15.892], [0.125, 6.3, 15.846], [-4.654, 8.906, 15.89], [-5.154, 4.399, 15.883], [-0.37, 1.789, 15.868], [-4.9, 6.652, 16.825], [-0.113, 4.049, 16.805], [-4.1, 2.753, 17.394], [-8.884, 5.353, 17.404], [-6.676, 5.385, 18.363], [-1.89, 2.776, 18.316], [-3.122, 7.914, 18.339], [1.664, 5.317, 18.344], [-3.85, 5.006, 18.334], [0.919, 2.41, 18.358], [-5.952, 8.291, 18.363], [-1.162, 5.689, 18.321], [-8.884, 5.347, 19.339], [-4.099, 2.752, 19.259], [-4.866, 6.629, 19.854], [-0.159, 4.065, 19.836]]}, "structure_relaxed_in_r2scan": {"lattice_angstrom": [[3.188, 5.194, 0.0], [-9.565, 5.194, 0.0], [2.373, -1.344, 36.884]], "species": ["Ta", "Ta", "Ta", "Ta", "Ta", "Ta", "Ta", "Ta", "B", "B", "B", "B", "Ta", "Ta", "Ta", "Ta", "Ta", "Ta", "Ta", "Ta", "N", "N", "N", "N", "Ga", "Ga", "Ga", "Ga", "Ga", "Ga", "Ga", "Ga", "N", "N", "N", "N", "N", "N", "N", "N", "Ga", "Ga", "Ga", "Ga", "Ga", "Ga", "Ga", "Ga", "N", "N", "N", "N", "N", "N", "N", "N", "Ga", "Ga", "Ga", "Ga", "Ga", "N", "Ga", "N", "Ga", "N", "Ga", "N", "Ga", "N", "Ga", "N", "Ga", "N", "Ga", "N", "Ga", "N", "Ga", "N", "Ga", "N", "Ga", "N", "Ga", "N", "Ga", "N", "Ga", "N", "Ga", "N", "Ga", "N", "Ga", "N", "Ga", "N", "Ga", "N", "Ga", "N", "Ga", "N", "Ga", "N", "Ga", "N", "Ga", "N", "Ga", "N", "Ga", "N", "Ga", "N", "Ga", "N", "Ga", "N", "Ga", "N", "Ga", "N", "Ga", "Ga", "Ga", "Ga", "N", "N", "N", "N", "N", "N", "N", "N", "Ga", "Ga", "Ga", "Ga", "Ga", "Ga", "Ga", "Ga", "N", "N", "N", "N", "N", "Ta", "Ta", "Ta", "Ta", "Ta", "Ta", "Ta", "Ta", "B", "B", "B", "B", "Ta", "Ta", "Ta", "Ta", "Ta", "Ta", "Ta", "Ta", "B", "B", "B", "B", "Ta", "Ta", "Ta", "Ta", "Ta", "Ta", "Ta", "Ta", "B", "B", "B", "B", "Ta", "Ta", "Ta", "Ta", "Ta", "Ta", "Ta", "Ta", "B", "B", "B", "B"], "cartesian_positions_angstrom": [[2.58, 4.982, -16.184], [-4.749, 5.344, -16.154], [-2.198, 7.644, -16.131], [-5.027, 8.008, -16.092], [-7.527, 5.738, -16.106], [-2.722, 3.154, -16.124], [0.171, 2.781, -16.079], [-0.36, 5.426, -16.074], [-2.627, 5.337, -15.27], [-7.18, 8.02, -15.133], [-1.684, 1.387, -14.994], [-6.45, 4.058, -14.671], [1.28, 4.457, -13.72], [-4.347, 4.155, -13.712], [-5.293, 9.374, -13.675], [-3.308, 6.907, -13.654], [-6.294, 6.276, -13.609], [-1.458, 4.272, -13.604], [0.008, 1.544, -13.491], [-0.093, 6.847, -13.464], [-7.962, 5.734, -12.204], [-4.731, 5.643, -12.202], [-1.585, 5.797, -12.174], [1.579, 5.873, -12.068], [-7.701, 7.867, -11.861], [-4.785, 7.686, -11.707], [-1.869, 7.787, -11.691], [-1.711, 2.615, -11.682], [-7.971, 5.201, -10.248], [-4.768, 5.177, -10.213], [1.606, 5.198, -10.214], [-1.585, 5.214, -10.216], [1.632, 3.241, -10.034], [-4.789, 8.441, -9.962], [-4.808, 3.245, -9.938], [-1.594, 3.277, -9.937], [-6.373, 5.826, -9.278], [0.016, 0.638, -9.265], [-3.186, 5.832, -9.26], [0.007, 5.832, -9.258], [0.035, 2.587, -9.159], [-6.38, 7.779, -9.108], [-3.196, 2.583, -9.107], [-3.211, 7.781, -9.077], [-6.377, 5.19, -7.393], [-6.37, 10.387, -7.396], [0.003, 5.185, -7.391], [-3.187, 5.185, -7.385], [0.012, 3.233, -7.331], [-6.378, 8.433, -7.3], [-3.191, 3.236, -7.299], [-3.194, 8.435, -7.279], [-4.783, 5.833, -6.465], [1.598, 5.832, -6.468], [-7.968, 5.834, -6.464], [-1.592, 5.83, -6.463], [-1.584, 2.594, -6.422], [-7.973, 7.79, -6.409], [-4.79, 7.789, -6.397], [-1.592, 7.786, -6.4], [-1.593, 5.193, -4.606], [-1.592, 3.238, -4.592], [1.595, 5.198, -4.609], [1.593, 3.242, -4.585], [-4.783, 5.196, -4.606], [-4.782, 3.242, -4.58], [-7.971, 5.198, -4.606], [-4.784, 8.437, -4.578], [-3.188, 2.599, -3.682], [0.0, 5.836, -3.682], [0.0, 2.599, -3.682], [0.0, 0.642, -3.682], [-3.188, 7.792, -3.682], [-3.188, 5.836, -3.682], [-6.377, 7.792, -3.682], [-6.377, 5.836, -3.682], [0.0, 5.196, -1.841], [0.0, 3.239, -1.841], [0.0, 0.002, -1.841], [-6.377, 8.433, -1.841], [-3.188, 5.196, -1.841], [-3.188, 3.239, -1.841], [-6.377, 5.196, -1.841], [-3.188, 8.433, -1.841], [-1.594, 2.599, -0.92], [1.594, 5.836, -0.92], [1.594, 2.599, -0.92], [-7.971, 5.836, -0.92], [-4.783, 2.599, -0.92], [-1.594, 5.836, -0.92], [-4.783, 7.792, -0.92], [-4.783, 5.836, -0.92], [1.594, 5.196, 0.92], [1.594, 3.239, 0.92], [-7.971, 5.196, 0.92], [-4.783, 8.433, 0.92], [-1.594, 5.196, 0.92], [-1.594, 3.239, 0.92], [-4.783, 5.196, 0.92], [-4.783, 3.239, 0.92], [0.0, 2.599, 1.841], [0.0, 0.642, 1.841], [-6.377, 7.792, 1.841], [-6.377, 5.836, 1.841], [-3.188, 2.599, 1.841], [0.0, 5.836, 1.841], [-3.188, 7.792, 1.841], [-3.188, 5.836, 1.841], [0.0, 0.002, 3.682], [-6.377, 8.433, 3.682], [-6.377, 5.196, 3.682], [-3.188, 8.433, 3.682], [0.0, 5.196, 3.682], [0.0, 3.239, 3.682], [-3.188, 5.196, 3.682], [-3.188, 3.239, 3.682], [1.596, 2.614, 4.633], [-7.97, 5.849, 4.561], [-4.786, 7.804, 4.632], [-4.787, 5.852, 4.55], [-1.593, 2.6, 4.625], [1.604, 5.842, 4.579], [-4.783, 2.604, 4.621], [-1.6, 5.849, 4.554], [-1.605, 5.205, 6.359], [-4.807, 5.205, 6.348], [-7.97, 5.199, 6.364], [1.632, 5.211, 6.408], [-1.589, 3.259, 6.499], [1.604, 3.262, 6.509], [-4.796, 3.256, 6.502], [-4.791, 8.439, 6.527], [0.0, 5.913, 7.158], [-3.212, 5.855, 7.207], [-6.389, 5.862, 7.234], [0.042, 0.679, 7.276], [-3.187, 2.653, 7.455], [-3.187, 7.785, 7.466], [0.006, 2.637, 7.474], [-6.395, 7.82, 7.515], [-0.115, 5.261, 8.895], [-3.471, 5.215, 8.972], [-6.309, 5.092, 8.971], [-9.208, 5.304, 9.074], [-0.029, 3.337, 9.335], [-3.196, 3.245, 9.423], [-3.178, 8.23, 9.464], [-6.412, 8.366, 9.465], [1.668, 5.829, 9.752], [-1.636, 4.274, 10.709], [0.082, 6.926, 10.847], [1.575, 4.039, 10.81], [-4.806, 8.804, 10.859], [-4.908, 4.282, 10.909], [-7.012, 6.61, 10.989], [-2.803, 6.767, 10.987], [-0.33, 1.83, 11.018], [-4.905, 6.627, 11.952], [-0.123, 3.897, 12.303], [-8.814, 5.368, 12.386], [-4.239, 2.726, 12.551], [-1.976, 2.776, 13.342], [-1.141, 5.713, 13.386], [-5.955, 8.29, 13.406], [-6.631, 5.358, 13.399], [1.734, 5.31, 13.385], [-3.81, 5.017, 13.41], [-3.193, 7.888, 13.444], [0.971, 2.316, 13.473], [-4.152, 2.746, 14.382], [-8.841, 5.324, 14.37], [-0.101, 4.041, 14.851], [-4.902, 6.624, 14.906], [-2.724, 6.641, 15.872], [2.073, 4.069, 15.854], [-2.277, 4.013, 15.848], [-7.071, 6.628, 15.86], [0.125, 6.285, 15.839], [-4.636, 8.88, 15.876], [-5.144, 4.38, 15.875], [-0.377, 1.786, 15.853], [-4.901, 6.632, 16.846], [-0.1, 4.04, 16.819], [-4.097, 2.731, 17.338], [-8.883, 5.34, 17.335], [-6.712, 5.353, 18.307], [-1.919, 2.75, 18.296], [-3.078, 7.916, 18.332], [1.701, 5.316, 18.304], [-3.844, 4.988, 18.317], [0.928, 2.394, 18.316], [-5.956, 8.28, 18.321], [-1.159, 5.669, 18.3], [-8.874, 5.34, 19.308], [-4.094, 2.732, 19.274], [-4.855, 6.63, 19.804], [-0.162, 4.032, 19.78]]}}], "notes_on_the_results": {"notes": ["the search could add or remove atoms at the chemical potentials given, as if from a reservoir, and the interface energy includes what that gained; had the two crystals been their only source, with pure elements left over, the same cells would give 2.38 J/m², or less if those elements reacted in turn"]}, "run_times": ["structure search with the learned potential PET-MAD (197 atoms): 1,035 s on 16 vCPUs (AMD EPYC).", "r²SCAN relaxation in our DFT code (197 atoms): 291 s on 16 vCPUs (AMD EPYC).", "r²SCAN single point in our DFT code (197 atoms): 1,473 s on 16 vCPUs (AMD EPYC)."]}